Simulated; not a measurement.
{"formula": "Rb3TbEr2S6", "space_group": "C2/m", "property": "Bader charges", "method": {"name": "r²SCAN+rVV10, with Bader's analysis of the density", "program": "our DFT code", "known_error": "In our tests on ten compounds of lanthanides with 4f in the core, our DFT code's charge on the lanthanide was 0.03 to 0.08 e higher than VASP's, and no other element's differed by more."}, "notes": ["A Bader charge is not an oxidation state: in a salt it's usually smaller, and in an alloy it also counts how the atoms share the space.", "Our own script averages the atoms' charges, and gives any maximum of the density on a bond between two like atoms of a non-metal or metalloid to those atoms.", "The remaining notes are on the crystal's structure and ground state.", "Tb and Er are calculated as trivalent, with their 4f electrons held in the core, so those moments and levels are left out. Their PAW files are pslibrary's, regenerated with an added f projector that was set by agreement with VASP.", "The gap in r²SCAN+rVV10 is usually too narrow, but the 4f levels that are left out, above all Pr's and Tb's, can really lie inside a wide gap, and make the real one narrower still."], "structure": {"cell": {"a": 6.959, "b": 12.052, "c": 7.953, "beta": 106.96}, "sites": [["Rb", "2a", 0, 0, 0], ["Rb", "4g", 0, 0.3341, 0], ["Tb", "2d", 0, 0.5, 0.5], ["Er", "4h", 0, 0.1667, 0.5], ["S", "4i", 0.2274, 0, 0.6927], ["S", "8j", 0.2328, 0.3316, 0.693]], "relaxed_in": "r²SCAN+rVV10", "starting_structure": "a calculated one from the Alexandria database"}, "values": {"mean_charges_e": {"Rb": 0.8, "Tb": 1.96, "Er": 1.98, "S": -1.39}, "mean_basin_volumes_Å3": {"Rb": 26.9, "Tb": 16.2, "Er": 15.0, "S": 32.0}}, "ground_state": {"method": "r²SCAN+rVV10", "program": "our DFT code", "energy_above_hull_meV_per_atom": 1, "magnetic_order_without_4f_moments": "none"}, "run_times": {"this_property": ["Our DFT code, r²SCAN+rVV10 single point with Bader charges (12 atoms, 135 k-points): 11 s on 16 vCPUs (Intel Xeon)."]}}